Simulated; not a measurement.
{"material": "amorphous Al₀.₉Ta₀.₁O₁.₆ on InAs", "family": "amorphous insulators on silicon, germanium and other cubic channels", "design": {"channel": "InAs", "host": "Al", "guest": "Ta", "share": 0.1, "nitrogen": 0}, "what": "one periodic stack of amorphous Al₀.₉Ta₀.₁O₁.₆ and InAs(001), with two interfaces", "formula": "Al63In48Ta7As40O124", "method": "A stack is periodic, with two abrupt interfaces on InAs(001), and has no native oxide, interlayer, hydrogen or fixed charge. Both of the channel's faces end in In. The insulator has just enough extra anions to take the electrons of the faces' cut bonds. The insulator was melted and quenched between the faces by the learned potential PET-MAD, with every mass set to 25 u, under restraints that keep the channel whole, its back bonds free of anions, the anions apart and the film unpolarised. Then r²SCAN relaxed it for up to about eight steps at one k-point, with the channel's inner planes held, and lined up the two sides by the potentials at their atoms. The insulator's edges are medians over 6 cells of the glass alone, which PET-MAD quenched and r²SCAN relaxed. They are from PBE0 with 1/ε∞ of exact exchange, in one snapshot of PET-MAD's zero-point and 300 K vibrations. The channel's edges are HSE06's at r²SCAN's lattice, with the valence edge raised as spin–orbit coupling raises r²SCAN's. The code is our DFT code, but for the channel's lattice and spin–orbit shift and the glass's ε∞, which are VASP's.", "check_against_measurements": {"summary": "This method failed its check, against internal photoemission from one group on 12 channels and photoemission from seven groups on silicon. Between channels, a change in the insulator's conduction edge over the channel's valence edge was 0.68 eV off (root mean square), where 0.5 was allowed and predicting no change gives 0.70. A change of insulator was 0.69 eV off for electrons, against 0.64, and 0.87 for holes, against 0.92. Without silica, both were about twice as far off as predicting no change. Against internal photoemission, the conduction edges of insulators other than silica lay 0.5 eV too low on silicon, on average, and 0.5 eV too high on germanium. Barriers for holes were 0.7 eV too high on average, and Al₂O₃'s and HfO₂'s on silicon 0.9 to 2.3 eV too high. Nine of the alloy channels weren't compared, SiGe among them. The channel's gap, which the barrier for electrons subtracts, is unchecked, as are the density, the permittivity and the bonds.", "properties": {}}, "caveats": ["The potential feels no long-range field, and it sets where the ions near the interface end up, and so the interface's dipole. Melting eight pairs again in r²SCAN moved their mean barriers by up to 0.7 eV, and the standard errors leave that out.", "A stack has a gap if r²SCAN gives it over 0.3 eV at its one k-point. The others are averaged in, and the mean is unsound if they are the majority.", "By our own rule, a cell is partly crystallised if its cations' strongest Bragg peak is over half a perfect crystal's. Glassy ones have 0.15 to 0.4 of it, and some lie between.", "The hybrid's gaps of these glasses can miss those of real films by about 2 eV either way. Silica's is 9.9 eV against a measured 8.9 (Afanas'ev and Stesmans, 2000)."], "against_photoemission": "This very pair wasn't compared. In the check's Al₂O₃ on InAs, the insulator's conduction edge over the channel's valence edge is 0.26 eV above one group's measured value, and the barrier for holes is 0.80 eV above what follows from that group's gap of the insulator. This design may miss by another amount.", "this_stack": {"electron_barrier_ev": 3.933, "hole_barrier_ev": 2.986, "r2scan_gap_at_one_k_point_ev": 1.295}, "mean_of_all_stacks": {"electron_barrier_ev": 3.912, "hole_barrier_ev": 3.007, "percent_with_a_gap": 100.0}, "partly_crystallised": false, "strongest_bragg_peak_of_the_cations": 0.183, "mean_atom_of_the_channel_faces": {"bonds_to_insulator_anions": 2.5, "bonds_to_insulator_cations": 0.438, "bonds_along_the_face": 0.0, "share_with_under_four_bonds": 0.0}, "largest_force_left_ev_angstrom": 0.026, "quench_ps": 14.1, "structure_from_learned_potential": {"lattice_angstrom": [[12.219, 0.0, 0.0], [0.0, 12.219, 0.0], [0.0, 0.0, 33.439]], "sites_fractional": [["In", 0.9949, 0.006, 0.4579], ["In", 0.263, 0.2596, 0.4549], ["In", 0.02, 0.4481, 0.4556], ["In", 0.2723, 0.7935, 0.4667], ["In", 0.5058, 0.0047, 0.4475], ["In", 0.7578, 0.2495, 0.4615], ["In", 0.4836, 0.4682, 0.4569], ["In", 0.776, 0.7575, 0.4504], ["As", 0.148, 0.3757, 0.4015], ["As", 0.3767, 0.132, 0.4063], ["As", 0.1314, 0.8826, 0.4155], ["As", 0.379, 0.6356, 0.4195], ["As", 0.6282, 0.3679, 0.411], ["As", 0.879, 0.1335, 0.4116], ["As", 0.6338, 0.8731, 0.4095], ["As", 0.892, 0.6112, 0.4133], ["In", 0.0039, 0.2533, 0.3636], ["In", 0.2496, 0.001, 0.3652], ["In", 0.0029, 0.7501, 0.3678], ["In", 0.2651, 0.5205, 0.3645], ["In", 0.5045, 0.2559, 0.3632], ["In", 0.7568, 0.006, 0.3648], ["In", 0.4991, 0.7458, 0.3662], ["In", 0.7519, 0.5018, 0.3669], ["As", 0.125, 0.125, 0.3197], ["As", 0.375, 0.375, 0.3197], ["As", 0.125, 0.625, 0.3197], ["As", 0.375, 0.875, 0.3197], ["As", 0.625, 0.125, 0.3197], ["As", 0.875, 0.375, 0.3197], ["As", 0.625, 0.625, 0.3197], ["As", 0.875, 0.875, 0.3197], ["In", 0.0, 0.0, 0.274], ["In", 0.25, 0.25, 0.274], ["In", 0.0, 0.5, 0.274], ["In", 0.25, 0.75, 0.274], ["In", 0.5, 0.0, 0.274], ["In", 0.75, 0.25, 0.274], ["In", 0.5, 0.5, 0.274], ["In", 0.75, 0.75, 0.274], ["As", 0.125, 0.375, 0.2284], ["As", 0.375, 0.125, 0.2284], ["As", 0.125, 0.875, 0.2284], ["As", 0.375, 0.625, 0.2284], ["As", 0.625, 0.375, 0.2284], ["As", 0.875, 0.125, 0.2284], ["As", 0.625, 0.875, 0.2284], ["As", 0.875, 0.625, 0.2284], ["In", 0.0, 0.25, 0.1827], ["In", 0.25, 0.0, 0.1827], ["In", 0.0, 0.75, 0.1827], ["In", 0.25, 0.5, 0.1827], ["In", 0.5, 0.25, 0.1827], ["In", 0.75, 0.0, 0.1827], ["In", 0.5, 0.75, 0.1827], ["In", 0.75, 0.5, 0.1827], ["As", 0.125, 0.125, 0.137], ["As", 0.375, 0.375, 0.137], ["As", 0.125, 0.625, 0.137], ["As", 0.375, 0.875, 0.137], ["As", 0.625, 0.125, 0.137], ["As", 0.875, 0.375, 0.137], ["As", 0.625, 0.625, 0.137], ["As", 0.875, 0.875, 0.137], ["In", 1.0, 1.0, 0.0919], ["In", 0.2529, 0.2487, 0.0909], ["In", 0.9906, 0.5063, 0.0922], ["In", 0.2458, 0.7585, 0.093], ["In", 0.4942, 0.0031, 0.0908], ["In", 0.7499, 0.2553, 0.0898], ["In", 0.496, 0.5064, 0.0925], ["In", 0.7535, 0.75, 0.0921], ["As", 0.1306, 0.3894, 0.0511], ["As", 0.3764, 0.1275, 0.0403], ["As", 0.134, 0.8887, 0.0455], ["As", 0.3828, 0.6481, 0.0486], ["As", 0.6252, 0.3914, 0.0477], ["As", 0.8898, 0.1347, 0.0451], ["As", 0.6357, 0.8879, 0.0473], ["As", 0.8645, 0.6243, 0.0429], ["In", 0.0186, 0.2691, 0.0021], ["In", 0.2178, 0.0453, 0.9936], ["In", 0.0249, 0.7358, 0.0089], ["In", 0.2685, 0.507, 0.0086], ["In", 0.5073, 0.2668, 0.0006], ["In", 0.7349, 0.0391, 0.0038], ["In", 0.5233, 0.7561, 0.002], ["In", 0.7146, 0.5223, 0.9898], ["Al", 0.6659, 0.7711, 0.5488], ["O", 0.4232, 0.8016, 0.6795], ["O", 0.8268, 0.243, 0.8343], ["Al", 0.2252, 0.2835, 0.6094], ["O", 0.2495, 0.3466, 0.9134], ["O", 0.4013, 0.2859, 0.8414], ["O", 0.225, 0.3668, 0.6519], ["Al", 0.3909, 0.414, 0.8213], ["O", 0.7383, 0.7302, 0.5915], ["O", 0.4882, 0.0905, 0.6398], ["O", 0.2838, 0.5431, 0.7046], ["O", 0.0096, 0.1035, 0.6008], ["O", 0.9114, 0.5491, 0.6031], ["Al", 0.3859, 0.0429, 0.5176], ["Ta", 0.9522, 0.4621, 0.9344], ["Al", 0.0864, 0.7793, 0.5898], ["O", 0.6762, 0.1933, 0.9874], ["Al", 0.9794, 0.2438, 0.5941], ["O", 0.1087, 0.4867, 0.7498], ["O", 0.8335, 0.6663, 0.6769], ["O", 0.7709, 0.7268, 0.5132], ["Al", 0.0016, 0.0117, 0.5606], ["Al", 0.1458, 0.2509, 0.9197], ["O", 0.5643, 0.1148, 0.8345], ["O", 0.0214, 0.2291, 0.8854], ["O", 0.3754, 0.7695, 0.6083], ["O", 0.6806, 0.0503, 0.7516], ["Ta", 0.3383, 0.4141, 0.6846], ["O", 0.9588, 0.8382, 0.7036], ["O", 0.2661, 0.3125, 0.7354], ["O", 0.1447, 0.6527, 0.5689], ["O", 0.6471, 0.5696, 0.7076], ["O", 0.3664, 0.9445, 0.479], ["O", 0.2281, 0.1491, 0.6291], ["O", 0.6613, 0.9005, 0.5294], ["Ta", 0.9589, 0.0031, 0.7099], ["O", 0.5717, 0.3208, 0.6337], ["Al", 0.2937, 0.8246, 0.6508], ["O", 0.4727, 0.457, 0.9104], ["O", 0.8511, 0.2285, 0.7555], ["Al", 0.8862, 0.2728, 0.8801], ["O", 0.4866, 0.4197, 0.7807], ["O", 0.9167, 0.9541, 0.7642], ["O", 0.7303, 0.8971, 0.8086], ["Al", 0.5371, 0.0087, 0.598], ["O", 0.3474, 0.0427, 0.8284], ["O", 0.7417, 0.9843, 0.9435], ["Al", 0.9884, 0.4838, 0.7802], ["Al", 0.1432, 0.0216, 0.6244], ["Al", 0.1759, 0.3725, 0.7696], ["O", 0.7337, 0.122, 0.5057], ["Al", 0.3805, 0.674, 0.8546], ["O", 0.9676, 0.7463, 0.8881], ["Al", 0.6515, 0.6865, 0.7394], ["O", 0.0443, 0.5749, 0.822], ["Al", 0.7465, 0.1502, 0.7267], ["O", 0.8701, 0.9547, 0.5508], ["Al", 0.0589, 0.0949, 0.8682], ["Al", 0.476, 0.3637, 0.5971], ["O", 0.1324, 0.6189, 0.9789], ["O", 0.3732, 0.3865, 0.9873], ["Al", 0.846, 0.8275, 0.7921], ["O", 0.0634, 0.5451, 0.9071], ["O", 0.6574, 0.2845, 0.7882], ["O", 0.4497, 0.6978, 0.9005], ["Al", 0.343, 0.1916, 0.7293], ["Al", 0.8026, 0.592, 0.787], ["O", 0.2203, 0.8363, 0.7002], ["O", 0.9904, 0.5095, 0.5159], ["O", 0.9528, 0.0099, 0.8984], ["Al", 0.4369, 0.1633, 0.8193], ["O", 0.0675, 0.9759, 0.6674], ["Al", 0.9198, 0.6976, 0.7177], ["Al", 0.3728, 0.3607, 0.935], ["O", 0.1594, 0.9516, 0.7714], ["O", 0.2475, 0.6172, 0.8649], ["O", 0.7201, 0.4823, 0.6378], ["O", 0.8486, 0.4501, 0.7971], ["O", 0.0443, 0.0805, 0.5158], ["Ta", 0.0561, 0.8834, 0.9138], ["O", 0.167, 0.651, 0.4931], ["O", 0.99, 0.7577, 0.5411], ["Al", 0.9736, 0.6973, 0.8386], ["O", 0.7937, 0.7426, 0.7506], ["Al", 0.3411, 0.0877, 0.6569], ["Al", 0.2525, 0.9369, 0.7347], ["Al", 0.4543, 0.7893, 0.7302], ["O", 0.5286, 0.7222, 0.5499], ["O", 0.1312, 0.9513, 0.8655], ["O", 0.06, 0.359, 0.9484], ["O", 0.8254, 0.2002, 0.922], ["O", 0.6746, 0.3948, 0.9478], ["O", 0.7372, 0.0667, 0.864], ["Al", 0.6483, 0.4305, 0.534], ["Al", 0.3759, 0.2784, 0.5332], ["Al", 0.5191, 0.5595, 0.7839], ["O", 0.8388, 0.6874, 0.8233], ["O", 0.2491, 0.439, 0.8092], ["O", 0.9415, 0.2716, 0.5424], ["Al", 0.4184, 0.8233, 0.5622], ["O", 0.4831, 0.263, 0.9378], ["O", 0.5522, 0.47, 0.5722], ["O", 0.3034, 0.0622, 0.7114], ["Al", 0.5012, 0.7666, 0.6362], ["O", 0.1731, 0.7701, 0.9173], ["O", 0.0686, 0.6744, 0.7045], ["Al", 0.5494, 0.3076, 0.7513], ["Al", 0.452, 0.8519, 0.9005], ["O", 0.8786, 0.4117, 0.8914], ["O", 0.8685, 0.5902, 0.9504], ["O", 0.7811, 0.4331, 0.5557], ["O", 0.1166, 0.2744, 0.5758], ["O", 0.5675, 0.6095, 0.971], ["Al", 0.468, 0.5862, 0.9334], ["O", 0.1311, 0.9574, 0.951], ["O", 0.6491, 0.3094, 0.5072], ["O", 0.1931, 0.133, 0.8888], ["Al", 0.9856, 0.1899, 0.7759], ["Al", 0.5758, 0.3521, 0.912], ["Al", 0.6418, 0.9259, 0.7662], ["Al", 0.7945, 0.3197, 0.7913], ["Al", 0.0875, 0.8059, 0.6787], ["O", 0.1644, 0.775, 0.6346], ["O", 0.836, 0.0771, 0.6928], ["Al", 0.8718, 0.724, 0.9282], ["O", 0.8696, 0.3751, 0.4744], ["O", 0.0451, 0.322, 0.7855], ["O", 0.6594, 0.5965, 0.7844], ["O", 0.3816, 0.3523, 0.4874], ["Al", 0.0761, 0.2238, 0.5263], ["O", 0.2995, 0.1599, 0.52], ["O", 0.7402, 0.7625, 0.9253], ["O", 0.0358, 0.1189, 0.734], ["O", 0.5847, 0.5338, 0.5032], ["Al", 0.1744, 0.6093, 0.7318], ["Al", 0.7606, 0.2827, 0.9598], ["O", 0.5031, 0.2561, 0.5574], ["O", 0.5268, 0.8508, 0.9508], ["Al", 0.5391, 0.2162, 0.6661], ["O", 0.1372, 0.1784, 0.9691], ["O", 0.3621, 0.5578, 0.5367], ["Al", 0.8152, 0.059, 0.9071], ["O", 0.4456, 0.1992, 0.7656], ["O", 0.916, 0.5858, 0.7525], ["O", 0.9873, 0.8245, 0.813], ["Ta", 0.1882, 0.6229, 0.924], ["Al", 0.8253, 0.4333, 0.6083], ["Al", 0.736, 0.0143, 0.5401], ["Ta", 0.8529, 0.6778, 0.623], ["O", 0.283, 0.9646, 0.6373], ["O", 0.3712, 0.8798, 0.7581], ["O", 0.3141, 0.7813, 0.5288], ["O", 0.4246, 0.4591, 0.6399], ["O", 0.5838, 0.9021, 0.8824], ["Al", 0.1913, 0.575, 0.8169], ["O", 0.9655, 0.7775, 0.6205], ["O", 0.2252, 0.6584, 0.7774], ["O", 0.8925, 0.8758, 0.474], ["Al", 0.3996, 0.9146, 0.8083], ["O", 0.3512, 0.9494, 0.9078], ["O", 0.9601, 0.813, 0.9569], ["O", 0.3849, 0.8135, 0.8445], ["Al", 0.6059, 0.1807, 0.5297], ["O", 0.3951, 0.2277, 0.6809], ["O", 0.3246, 0.5781, 0.9475], ["O", 0.4984, 0.3999, 0.7068], ["O", 0.1043, 0.9274, 0.5815], ["O", 0.5106, 0.1029, 0.4996], ["O", 0.4281, 0.9715, 0.5615], ["Al", 0.8948, 0.4005, 0.525], ["O", 0.6518, 0.3042, 0.8744], ["O", 0.5515, 0.6352, 0.6417], ["O", 0.8961, 0.32, 0.6227], ["Al", 0.6784, 0.2006, 0.8415], ["Al", 0.2584, 0.6494, 0.5363], ["O", 0.1206, 0.2994, 0.4865], ["O", 0.6413, 0.0853, 0.5726], ["O", 0.335, 0.3332, 0.5807], ["Al", 0.8761, 0.8262, 0.5228], ["Al", 0.0396, 0.9538, 0.7965], ["O", 0.5376, 0.9324, 0.8024], ["O", 0.4871, 0.6626, 0.7503], ["O", 0.5989, 0.8238, 0.732], ["Al", 0.2694, 0.0175, 0.8747], ["O", 0.4362, 0.5621, 0.8285], ["O", 0.566, 0.8745, 0.6117], ["Al", 0.6337, 0.9785, 0.8411], ["Ta", 0.5867, 0.4993, 0.6636], ["O", 0.0199, 0.0928, 0.8165], ["Al", 0.4971, 0.581, 0.5434], ["Al", 0.6564, 0.8726, 0.9271], ["O", 0.6281, 0.2277, 0.7087], ["Al", 0.0546, 0.6345, 0.5268], ["O", 0.8693, 0.3695, 0.978]]}, "structure_after_r2scan": {"lattice_angstrom": [[12.219, 0.0, 0.0], [0.0, 12.219, 0.0], [0.0, 0.0, 33.439]], "sites_fractional": [["In", 0.9898, 0.9918, 0.4577], ["In", 0.2559, 0.245, 0.4545], ["In", 0.0169, 0.4268, 0.4568], ["In", 0.2677, 0.7787, 0.4668], ["In", 0.4997, 0.9923, 0.4476], ["In", 0.7514, 0.2351, 0.4626], ["In", 0.4758, 0.455, 0.4582], ["In", 0.7713, 0.7455, 0.4488], ["As", 0.1472, 0.3695, 0.4013], ["As", 0.3748, 0.1234, 0.406], ["As", 0.1287, 0.8725, 0.4153], ["As", 0.379, 0.6277, 0.4199], ["As", 0.6252, 0.361, 0.4121], ["As", 0.8777, 0.1256, 0.4122], ["As", 0.632, 0.8672, 0.4094], ["As", 0.8917, 0.6008, 0.4134], ["In", 0.0003, 0.2492, 0.3641], ["In", 0.2447, 0.9954, 0.3655], ["In", 0.9984, 0.7448, 0.3682], ["In", 0.2629, 0.5179, 0.3651], ["In", 0.501, 0.2521, 0.3637], ["In", 0.7536, 0.0024, 0.3651], ["In", 0.4963, 0.7424, 0.3665], ["In", 0.7476, 0.4974, 0.3676], ["As", 0.125, 0.125, 0.3197], ["As", 0.375, 0.375, 0.3197], ["As", 0.125, 0.625, 0.3197], ["As", 0.375, 0.875, 0.3197], ["As", 0.625, 0.125, 0.3197], ["As", 0.875, 0.375, 0.3197], ["As", 0.625, 0.625, 0.3197], ["As", 0.875, 0.875, 0.3197], ["In", 0.0, 0.0, 0.274], ["In", 0.25, 0.25, 0.274], ["In", 0.0, 0.5, 0.274], ["In", 0.25, 0.75, 0.274], ["In", 0.5, 0.0, 0.274], ["In", 0.75, 0.25, 0.274], ["In", 0.5, 0.5, 0.274], ["In", 0.75, 0.75, 0.274], ["As", 0.125, 0.375, 0.2284], ["As", 0.375, 0.125, 0.2284], ["As", 0.125, 0.875, 0.2284], ["As", 0.375, 0.625, 0.2284], ["As", 0.625, 0.375, 0.2284], ["As", 0.875, 0.125, 0.2284], ["As", 0.625, 0.875, 0.2284], ["As", 0.875, 0.625, 0.2284], ["In", 0.0, 0.25, 0.1827], ["In", 0.25, 0.0, 0.1827], ["In", 0.0, 0.75, 0.1827], ["In", 0.25, 0.5, 0.1827], ["In", 0.5, 0.25, 0.1827], ["In", 0.75, 0.0, 0.1827], ["In", 0.5, 0.75, 0.1827], ["In", 0.75, 0.5, 0.1827], ["As", 0.125, 0.125, 0.137], ["As", 0.375, 0.375, 0.137], ["As", 0.125, 0.625, 0.137], ["As", 0.375, 0.875, 0.137], ["As", 0.625, 0.125, 0.137], ["As", 0.875, 0.375, 0.137], ["As", 0.625, 0.625, 0.137], ["As", 0.875, 0.875, 0.137], ["In", 0.002, 0.997, 0.0913], ["In", 0.2539, 0.2454, 0.09], ["In", 0.9912, 0.5047, 0.0918], ["In", 0.246, 0.7571, 0.0927], ["In", 0.495, 0.0003, 0.0902], ["In", 0.7506, 0.2533, 0.0893], ["In", 0.4979, 0.5037, 0.0922], ["In", 0.7556, 0.747, 0.0916], ["As", 0.1241, 0.38, 0.0501], ["As", 0.3699, 0.1163, 0.0393], ["As", 0.1307, 0.8802, 0.0439], ["As", 0.3759, 0.638, 0.0484], ["As", 0.6211, 0.3837, 0.0466], ["As", 0.8835, 0.1252, 0.044], ["As", 0.6297, 0.8761, 0.0464], ["As", 0.8578, 0.6134, 0.0426], ["In", 0.0138, 0.2552, 0.0014], ["In", 0.213, 0.0297, 0.9903], ["In", 0.0159, 0.7263, 0.009], ["In", 0.2618, 0.4959, 0.0082], ["In", 0.4995, 0.2554, 0.0005], ["In", 0.7269, 0.0263, 0.0032], ["In", 0.5144, 0.7421, 0.0015], ["In", 0.705, 0.5084, 0.987], ["Al", 0.6574, 0.7509, 0.5462], ["O", 0.4094, 0.7772, 0.6791], ["O", 0.8124, 0.2243, 0.8339], ["Al", 0.2149, 0.2621, 0.6089], ["O", 0.2371, 0.3313, 0.9131], ["O", 0.3846, 0.2652, 0.8409], ["O", 0.2135, 0.3438, 0.6516], ["Al", 0.3744, 0.3937, 0.8211], ["O", 0.7271, 0.712, 0.5897], ["O", 0.4752, 0.0704, 0.6397], ["O", 0.2684, 0.5201, 0.7047], ["O", 0.9976, 0.0848, 0.6008], ["O", 0.9005, 0.5315, 0.6037], ["Al", 0.3751, 0.0264, 0.517], ["Ta", 0.9384, 0.4452, 0.9338], ["Al", 0.0752, 0.7604, 0.5893], ["O", 0.667, 0.1799, 0.9876], ["Al", 0.9693, 0.2251, 0.5936], ["O", 0.0928, 0.465, 0.7493], ["O", 0.8177, 0.6491, 0.676], ["O", 0.7645, 0.7112, 0.5111], ["Al", 0.99, 0.9931, 0.5608], ["Al", 0.1341, 0.2339, 0.9179], ["O", 0.5499, 0.0953, 0.8337], ["O", 0.0093, 0.2111, 0.8838], ["O", 0.3614, 0.746, 0.6077], ["O", 0.6649, 0.0257, 0.7493], ["Ta", 0.3247, 0.3922, 0.6847], ["O", 0.9458, 0.817, 0.7036], ["O", 0.2516, 0.2911, 0.7356], ["O", 0.1378, 0.6366, 0.5682], ["O", 0.6331, 0.5481, 0.7071], ["O", 0.358, 0.9313, 0.4773], ["O", 0.2168, 0.1273, 0.6282], ["O", 0.6484, 0.8813, 0.5276], ["Ta", 0.9452, 0.9824, 0.7092], ["O", 0.5581, 0.2992, 0.6341], ["Al", 0.2802, 0.8018, 0.6505], ["O", 0.4597, 0.4407, 0.9102], ["O", 0.8354, 0.2056, 0.7551], ["Al", 0.8746, 0.2558, 0.879], ["O", 0.4711, 0.3985, 0.7808], ["O", 0.9015, 0.9331, 0.7636], ["O", 0.7161, 0.8771, 0.8083], ["Al", 0.5242, 0.991, 0.5977], ["O", 0.3329, 0.0225, 0.8276], ["O", 0.7272, 0.9708, 0.943], ["Al", 0.9729, 0.4632, 0.7796], ["Al", 0.1317, 0.0006, 0.6243], ["Al", 0.16, 0.3513, 0.7692], ["O", 0.7227, 0.1028, 0.505], ["Al", 0.3655, 0.6555, 0.8543], ["O", 0.9498, 0.7291, 0.8879], ["Al", 0.6359, 0.6643, 0.7391], ["O", 0.0284, 0.5544, 0.8218], ["Al", 0.7321, 0.1272, 0.726], ["O", 0.8588, 0.9359, 0.55], ["Al", 0.0455, 0.076, 0.8672], ["Al", 0.4645, 0.3436, 0.5974], ["O", 0.1205, 0.6088, 0.9784], ["O", 0.3641, 0.3732, 0.9871], ["Al", 0.831, 0.8059, 0.7917], ["O", 0.0501, 0.5294, 0.9073], ["O", 0.6427, 0.2641, 0.7879], ["O", 0.4353, 0.6812, 0.9001], ["Al", 0.3278, 0.1697, 0.7294], ["Al", 0.7874, 0.5711, 0.7866], ["O", 0.2071, 0.813, 0.7002], ["O", 0.9866, 0.4918, 0.5164], ["O", 0.9383, 0.9934, 0.8974], ["Al", 0.4221, 0.1434, 0.819], ["O", 0.0551, 0.9538, 0.667], ["Al", 0.9046, 0.6766, 0.7171], ["Al", 0.3604, 0.3448, 0.9351], ["O", 0.1436, 0.9304, 0.7706], ["O", 0.2325, 0.5992, 0.8644], ["O", 0.7081, 0.459, 0.638], ["O", 0.8336, 0.4292, 0.7963], ["O", 0.0346, 0.0623, 0.5163], ["Ta", 0.0408, 0.8664, 0.9133], ["O", 0.1626, 0.6374, 0.4926], ["O", 0.983, 0.7405, 0.54], ["Al", 0.958, 0.6773, 0.8387], ["O", 0.7777, 0.7216, 0.7502], ["Al", 0.3283, 0.0658, 0.6568], ["Al", 0.238, 0.915, 0.7343], ["Al", 0.4389, 0.7665, 0.73], ["O", 0.5203, 0.7032, 0.5495], ["O", 0.1166, 0.933, 0.8647], ["O", 0.045, 0.3398, 0.9467], ["O", 0.8131, 0.1845, 0.9211], ["O", 0.6615, 0.3776, 0.9468], ["O", 0.7231, 0.0481, 0.8631], ["Al", 0.6394, 0.4122, 0.5352], ["Al", 0.3675, 0.2607, 0.5328], ["Al", 0.504, 0.5381, 0.7841], ["O", 0.8237, 0.6668, 0.8228], ["O", 0.2329, 0.4189, 0.8088], ["O", 0.9322, 0.2551, 0.5417], ["Al", 0.4136, 0.8073, 0.5636], ["O", 0.4703, 0.2471, 0.9378], ["O", 0.5416, 0.4502, 0.5731], ["O", 0.289, 0.0403, 0.7112], ["Al", 0.4867, 0.7433, 0.6358], ["O", 0.158, 0.754, 0.9155], ["O", 0.0534, 0.6516, 0.7035], ["Al", 0.5346, 0.2868, 0.7515], ["Al", 0.4374, 0.8349, 0.9002], ["O", 0.8675, 0.3949, 0.8902], ["O", 0.8514, 0.5731, 0.9495], ["O", 0.7726, 0.4162, 0.5561], ["O", 0.107, 0.2544, 0.575], ["O", 0.5552, 0.5943, 0.9703], ["Al", 0.4553, 0.5703, 0.9331], ["O", 0.1162, 0.9415, 0.95], ["O", 0.6415, 0.2917, 0.508], ["O", 0.1803, 0.115, 0.8874], ["Al", 0.9704, 0.1684, 0.7751], ["Al", 0.5623, 0.3352, 0.9113], ["Al", 0.6274, 0.9029, 0.7656], ["Al", 0.7799, 0.2987, 0.7905], ["Al", 0.0742, 0.7843, 0.6788], ["O", 0.1505, 0.754, 0.6344], ["O", 0.8221, 0.0551, 0.692], ["Al", 0.8563, 0.7084, 0.9286], ["O", 0.8622, 0.3626, 0.4747], ["O", 0.0296, 0.3001, 0.785], ["O", 0.6443, 0.5747, 0.784], ["O", 0.3739, 0.3363, 0.4873], ["Al", 0.0663, 0.2053, 0.5256], ["O", 0.2894, 0.1443, 0.5188], ["O", 0.7249, 0.7484, 0.9274], ["O", 0.0215, 0.0981, 0.7334], ["O", 0.5775, 0.5162, 0.5046], ["Al", 0.1585, 0.5873, 0.7312], ["Al", 0.7499, 0.2677, 0.9591], ["O", 0.4938, 0.238, 0.5574], ["O", 0.5117, 0.8364, 0.9506], ["Al", 0.5249, 0.1952, 0.6666], ["O", 0.1312, 0.1639, 0.9677], ["O", 0.3541, 0.5404, 0.5353], ["Al", 0.8011, 0.0431, 0.9062], ["O", 0.4314, 0.1779, 0.7654], ["O", 0.9011, 0.5658, 0.752], ["O", 0.972, 0.8036, 0.8127], ["Ta", 0.1751, 0.6075, 0.9237], ["Al", 0.8158, 0.4151, 0.609], ["Al", 0.7239, 0.9942, 0.5391], ["Ta", 0.84, 0.6604, 0.6222], ["O", 0.2707, 0.9424, 0.6376], ["O", 0.3565, 0.8582, 0.7576], ["O", 0.3103, 0.7669, 0.5288], ["O", 0.4119, 0.439, 0.6401], ["O", 0.5691, 0.8846, 0.882], ["Al", 0.1755, 0.555, 0.8168], ["O", 0.952, 0.7595, 0.619], ["O", 0.2079, 0.6371, 0.7769], ["O", 0.888, 0.8611, 0.4731], ["Al", 0.3853, 0.8945, 0.8075], ["O", 0.336, 0.9323, 0.908], ["O", 0.946, 0.7976, 0.9567], ["O", 0.3689, 0.7952, 0.8442], ["Al", 0.5966, 0.1628, 0.5298], ["O", 0.3807, 0.2061, 0.6812], ["O", 0.3123, 0.5636, 0.9476], ["O", 0.485, 0.3778, 0.7067], ["O", 0.0932, 0.9086, 0.5813], ["O", 0.4996, 0.0883, 0.4996], ["O", 0.4161, 0.9563, 0.5612], ["Al", 0.887, 0.3861, 0.5255], ["O", 0.6353, 0.2855, 0.8734], ["O", 0.5406, 0.6133, 0.6403], ["O", 0.8873, 0.3017, 0.6224], ["Al", 0.6638, 0.1812, 0.8412], ["Al", 0.2533, 0.6357, 0.5364], ["O", 0.1087, 0.2776, 0.4846], ["O", 0.6305, 0.0646, 0.5723], ["O", 0.3247, 0.3129, 0.5806], ["Al", 0.8699, 0.8091, 0.5217], ["Al", 0.0239, 0.9324, 0.7958], ["O", 0.5232, 0.9118, 0.8017], ["O", 0.4713, 0.64, 0.7502], ["O", 0.5831, 0.801, 0.7317], ["Al", 0.2547, 0.9979, 0.8739], ["O", 0.4205, 0.5422, 0.8285], ["O", 0.5445, 0.8537, 0.6099], ["Al", 0.6192, 0.9597, 0.8403], ["Ta", 0.574, 0.4774, 0.6632], ["O", 0.0047, 0.0718, 0.8155], ["Al", 0.4882, 0.5626, 0.5444], ["Al", 0.6413, 0.8591, 0.9271], ["O", 0.6143, 0.2065, 0.7088], ["Al", 0.0498, 0.6183, 0.5258], ["O", 0.8562, 0.357, 0.9774]]}, "definitions": "The barrier for holes is the channel's valence edge less the insulator's, and that for electrons is the insulator's conduction edge less the channel's. By our own rule, the glass's valence edge passes over one filled level for every 20 anions, which in oxides usually puts it 0.2 to 0.7 eV under the highest, and with nitrogen can put it further. Its conduction edge passes over up to as many empty levels that are spread over fewer than ten atoms.", "run_times": ["r²SCAN and HSE06 on the channel's crystal in our DFT code (8 atoms): 52 s on 16 vCPUs (AMD EPYC).", "melt, quench and vibrations of the glass with PET-MAD, 6 runs (120 atoms): 1,662 to 2,682 s each on 4 vCPUs (AMD EPYC).", "r²SCAN relaxation of the glass in our DFT code, 6 runs (120 atoms): 97 to 299 s each on 16 vCPUs (AMD EPYC, Intel Xeon).", "levels of the glass in our DFT code, once with HSE06 and twice with dielectric-dependent PBE0, 6 runs (120 atoms): 149 to 371 s each on 16 vCPUs (AMD EPYC, Intel Xeon).", "melt and quench of the insulator on the channel with PET-MAD, 10 runs (282 atoms): 761 to 1,756 s each on 16 vCPUs (AMD EPYC, Intel Xeon).", "r²SCAN relaxation of the stack in our DFT code, 10 runs (282 atoms): 248 to 1,060 s each on 16 vCPUs (AMD EPYC, Intel Xeon)."]}